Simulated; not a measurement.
{"formula": "Ir2Pt", "space_group": "I4/mmm", "property": "optical response and colour of a metal", "method": {"name": "r²SCAN", "program": "dft", "known_error": "In our tests on 21 metals, its reflectance near 633 nm missed the measured one by 4 percentage points in the median, but by 19 to 28 in copper, TiN and AuAl₂, and in an earlier test by 38 in VN."}, "notes": ["The spectrum is that of independent particles, without local fields or spin–orbit coupling. The free electrons' damping isn't calculated, but taken as 0.1 eV. The transitions between bands are smeared by 0.1 eV, and their lifetimes, which would smooth peaks and dips, are left out.", "A reflectance is a flat surface's at normal incidence, and the colour is that of its mirror reflection in daylight. They and ε are means over polarisations. The film is free-standing and has that mean ε, and the sunlight is AM1.5G. The sphere is far smaller than the wavelength, and a value for a range is a mean over photon energy.", "The lowest plasmon is taken as the first energy at which ε₁ rises through zero with an ε₂ under 2, or under 5 if that zero is sharp."], "values": {"unscreened_plasma_energy_of_free_electrons_eV": 8.19, "least_unscreened_plasma_energy_over_polarisations_eV": 7.57, "polarisation_of_plasmon_and_onset": "across c", "lowest_plasmon_eV": null, "interband_onset_eV": null, "reflectance_percent": {"450 nm": 74, "550 nm": 74, "633 nm": 77, "650 nm": 78}, "permittivity_at_633_nm": {"ε1": -27, "ε2": 31}, "interband_ε2": {"0.5 eV": 149, "0.75 eV": 108, "1 eV": 89, "1.25 eV": 59, "1.5 eV": 46, "2 eV": 29, "3 eV": 16, "5 eV": 5.9}, "plasmonic_quality_−ε1/ε2_at_633_nm": 0.86, "colour_CIELAB": {"L*": 89, "a*": 1, "b*": 0, "C*": 1}, "sunlight_absorbed_by_an_opaque_piece_percent": 20, "daylight_through_a_10_nm_film_percent": 11, "width_of_hyperbolic_range_eV": 0.0, "absorption_of_a_small_sphere_in_water_um2_per_um3": {"400 to 700 nm": 7.6, "700 to 1350 nm": 1.6}, "mean_interband_ε2_from_800_to_2500_nm": 86}, "structure": {"cell": {"a": 2.737, "c": 11.692}, "sites": [["Ir", "4e", 0, 0, 0.3276], ["Pt", "2a", 0, 0, 0]], "relaxed_in": "r²SCAN", "starting_structure": "a calculated one from the Alexandria database"}, "ground_state": {"method": "r²SCAN", "program": "dft", "energy_above_hull_meV_per_atom": 51, "magnetic_order": "none"}, "notes_on_the_results": {"notes": ["The free electrons' plasma energy is 8.19 eV (8.5 across c and 7.6 along c). The plasmon is given for light polarised across c, where the crystal conducts best. That polarisation's ε₁ first rises through zero at 7.44 eV, but with an ε₂ of 3.1 that is too damped to count as a plasmon. With such a loss a zero counts only if its width is under a fifth of its energy, and this one's width is 2.33 eV. That polarisation has no plasmon up to 24 eV.", "For light polarised across c, the ε₂ of the transitions between bands is already over 1 at 0.3 eV, the lowest energy that is looked at, so no onset is given.", "At 633 nm, depending on the polarisation, it reflects 78% across c and 76% along c, a contrast of 2 points.", "The absorption of a small sphere of it in water has no strong, clear peak between 0.5 and 5 eV, but rises to 62 μm² per μm³ by 5 eV. The sphere's plasmon needs ε₁ near −3.5 and a small ε₂."]}, "run_times": {"this_property": ["r²SCAN single point with independent-particle optics (3 atoms, 1,600 k-points, 59 bands, k·p interpolation between the k-points): 59 s on 4 vCPUs (Intel Xeon)."]}}